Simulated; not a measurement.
{"formula": "Zr4AuC2Bi", "space_group": "P-6m2", "property": "Bader charges", "method": {"name": "r²SCAN, with Bader's analysis of the density", "program": "our DFT code", "known_error": "In our tests on over 100 crystals, our DFT code's and VASP's mean charges of an element differed by 0.01 e in the median, and by about 0.3 e at most, in perchlorates, where our DFT code's match a calculation with all the electrons."}, "notes": ["Sites are numbered by element in the order of the structure's list, and are given only where an element's atoms differ by 0.05 e or more.", "A Bader charge is not an oxidation state: in a salt it's usually smaller, and in an alloy it also counts how the atoms share the space.", "Our own script averages the atoms' charges, and gives any maximum of the density on a bond between two like atoms of a non-metal or metalloid to those atoms.", "Electrons between the atoms, as in an electride, count as an atom's unless the density has a maximum there.", "The values leave out spin–orbit coupling."], "structure": {"cell": {"a": 3.399, "c": 14.286}, "sites": [["Zr", "2g", 0, 0, 0.3294], ["Zr", "2h", "1/3", "2/3", 0.1544], ["Au", "1a", 0, 0, 0], ["C", "2i", "2/3", "1/3", 0.2432], ["Bi", "1d", "1/3", "2/3", 0.5]], "relaxed_in": "r²SCAN", "starting_structure": "a calculated one from the Open Quantum Materials Database"}, "values": {"mean_charges_e": {"Zr": 1.67, "Au": -1.35, "C": -2.21, "Bi": -0.91}, "charges_of_unlike_sites_e": {"Zr1": 1.58, "Zr2": 1.76}, "mean_basin_volumes_Å3": {"Zr": 13.9, "Au": 27.2, "C": 15.2, "Bi": 29.7}}, "ground_state": {"method": "r²SCAN", "program": "our DFT code", "energy_above_hull_meV_per_atom": 50, "magnetic_order": "none"}, "run_times": {"this_property": ["Our DFT code, r²SCAN single point with Bader charges (8 atoms, 900 k-points): 43 s on 4 vCPUs (Intel Xeon)."]}}